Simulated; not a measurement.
{"formula": "CsNd(SeO3)2", "space_group": "C2/c", "property": "Bader charges", "method": {"name": "r²SCAN, with Bader's analysis of the density", "program": "our DFT code", "known_error": "In our tests on ten compounds of lanthanides with 4f in the core, our DFT code's charge on the lanthanide was 0.03 to 0.08 e higher than VASP's, and no other element's differed by more."}, "notes": ["A Bader charge is not an oxidation state: in a salt it's usually smaller, and in an alloy it also counts how the atoms share the space.", "Our own script averages the atoms' charges, and gives any maximum of the density on a bond between two like atoms of a non-metal or metalloid to those atoms.", "The remaining notes are on the crystal's structure and ground state.", "Nd is calculated as trivalent, with its 4f electrons held in the core, so their moment and levels are left out. Its PAW file is pslibrary's, regenerated with an added f projector that was set by agreement with VASP.", "The gap in r²SCAN is usually too narrow, but the 4f levels that are left out, above all Pr's and Tb's, can really lie inside a wide gap, and make the real one narrower still."], "values": {"mean_charges_e": {"Cs": 0.88, "Nd": 2.32, "Se": 2.01, "O": -1.2}, "mean_basin_volumes_Å3": {"Cs": 33.8, "Nd": 16.6, "Se": 15.8, "O": 16.3}}, "structure": {"cell": {"a": 8.95, "b": 10.738, "c": 7.941, "beta": 109.34}, "sites": [["Cs", "4e", 0, 0.1611, 0.25], ["Nd", "4e", 0, 0.5562, 0.25], ["Se", "8f", 0.2086, 0.121, 0.804], ["O", "8f", 0.093, 0.3916, 0.0668], ["O", "8f", 0.1798, 0.2729, 0.7494], ["O", "8f", 0.2326, 0.0508, 0.6235]], "relaxed_in": "r²SCAN", "starting_structure": "a calculated one from the Alexandria database"}, "ground_state": {"method": "r²SCAN", "program": "our DFT code", "energy_above_hull_meV_per_atom": 0, "magnetic_order_without_4f_moments": "none"}, "run_times": {"this_property": ["Our DFT code, r²SCAN single point with Bader charges (20 atoms, 128 k-points): 23 s on 16 vCPUs (Intel Xeon)."]}}